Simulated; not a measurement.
{"formula": "CaRuAs2", "space_group": "P4/nmm", "property": "optical response and colour of a metal", "method": {"name": "r²SCAN", "program": "dft", "known_error": "In our tests on 21 metals, its reflectance near 633 nm missed the measured one by 4 percentage points in the median, but by 19 to 28 in copper, TiN and AuAl₂, and in an earlier test by 38 in VN."}, "notes": ["The spectrum is that of independent particles, without local fields or spin–orbit coupling. The free electrons' damping isn't calculated, but taken as 0.1 eV. The transitions between bands are smeared by 0.1 eV, and their lifetimes, which would smooth peaks and dips, are left out.", "A reflectance is a flat surface's at normal incidence, and the colour is that of its mirror reflection in daylight. They and ε are means over polarisations. The film is free-standing and has that mean ε, and the sunlight is AM1.5G. The sphere is far smaller than the wavelength, and a value for a range is a mean over photon energy. The dip is the lowest clear local minimum from 390 to 750 nm, and its place is only rough.", "The lowest plasmon is taken as the first energy at which ε₁ rises through zero with an ε₂ under 2, or under 5 if that zero is sharp. The strongest peak of energy loss can lie far higher. Over 8 eV ε₁ often grazes zero, so the plasmon can be many eV wide, and another zero could have counted. Its energy hasn't been tested against measurement."], "structure": {"origin_choice": 2, "cell": {"a": 4.022, "c": 10.09}, "sites": [["Ca", "2c", 0.25, 0.25, 0.2713], ["Ru", "2a", 0.75, 0.25, 0], ["As", "2b", 0.75, 0.25, 0.5], ["As", "2c", 0.25, 0.25, 0.8656]], "relaxed_in": "r²SCAN", "starting_structure": "a calculated one from the Alexandria database"}, "values": {"unscreened_plasma_energy_of_free_electrons_eV": 5.74, "least_unscreened_plasma_energy_over_polarisations_eV": 0.68, "polarisation_of_plasmon_and_onset": "across c", "lowest_plasmon_eV": 13.34, "interband_onset_eV": null, "reflectance_percent": {"450 nm": 42, "550 nm": 56, "633 nm": 55, "650 nm": 55}, "permittivity_at_633_nm": {"ε1": -1.2, "ε2": 18}, "dip_in_reflectance": {"wavelength_nm": 460, "reflectance_percent": 42}, "interband_ε2": {"0.5 eV": 6.2, "0.75 eV": 22, "1 eV": 10, "1.25 eV": 8.5, "1.5 eV": 11, "2 eV": 17, "3 eV": 10, "5 eV": 5.3}, "plasmonic_quality_−ε1/ε2_at_633_nm": 0.06, "colour_CIELAB": {"L*": 79, "a*": -4, "b*": 11, "C*": 12}, "sunlight_absorbed_by_an_opaque_piece_percent": 42, "daylight_through_a_10_nm_film_percent": 29, "width_of_hyperbolic_range_eV": 1.06, "absorption_of_a_small_sphere_in_water_um2_per_um3": {"400 to 700 nm": 19, "700 to 1350 nm": 4.9}, "mean_interband_ε2_from_800_to_2500_nm": 12}, "ground_state": {"method": "r²SCAN", "program": "dft", "energy_above_hull_meV_per_atom": 76, "magnetic_order": "none"}, "notes_on_the_results": {"notes": ["The free electrons' plasma energy is 5.74 eV (7.0 across c and 0.7 along c). The plasmon is given for light polarised across c, where the crystal conducts best. That polarisation's ε₁ first rises through zero at 4.32 eV, but with an ε₂ of 5.1 that is too damped to count as a plasmon. The lowest zero that is sharp, or has little loss, is the plasmon at 13.34 eV.", "Up to 8 eV, the mean ε₂ of the transitions between bands has local peaks of 22 at 0.8 eV, 18 at 1.9 eV and 8.3 at 5.7 eV. For light polarised across c, the ε₂ of the transitions between bands is already over 1 at 0.3 eV, the lowest energy that is looked at, so no onset is given. A clear window, in which it stays under 1 just above the plasmon, is looked for only where the plasmon lies under 5 eV.", "At 633 nm, by axis, ε is −5.7 + 18i across c and 7.9 + 19i along c. Depending on the polarisation, it reflects 59% across c and 48% along c, a contrast of 11 points.", "Between 0.5 and 5 eV, a small sphere of it in water absorbs with its most prominent peak at 3.91 eV, where its cross-section for each volume is 63 μm² per μm³ and ε is −2.4 + 4.5i for the polarisation that absorbs most. The sphere's plasmon needs ε₁ near −3.5 and a small ε₂.", "From 0.34 eV to 1.40 eV the crystal is hyperbolic: ε₁ is negative for one polarisation and positive for another, and in both larger in size than ε₂. The loss matters least at 0.48 eV, where ε is −178 + 51i across c and 9.2 + 1.8i along c. Its lower end is set by the positive ε₁, and just beyond it ε is 4.4 + 4.9i along c. Its upper end is set by the negative ε₁, and just beyond it ε is −12 + 13i across c."]}, "run_times": {"this_property": ["r²SCAN single point with independent-particle optics (8 atoms, 384 k-points, 192-point k-mesh for the optics, 126 bands, k·p interpolation between the k-points): 99 s on 4 vCPUs (AMD EPYC)."]}}